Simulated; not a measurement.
{"formula": "PdPt2Ag", "space_group": "P4/mmm", "property": "Bader charges", "method": {"name": "r²SCAN, with Bader's analysis of the density", "program": "our DFT code", "known_error": "In our tests on over 100 crystals, our DFT code's and VASP's mean charges of an element differed by 0.01 e in the median, and by about 0.3 e at most, in perchlorates, where our DFT code's match a calculation with all the electrons."}, "notes": ["A Bader charge is not an oxidation state: in a salt it's usually smaller, and in an alloy it also counts how the atoms share the space.", "Our own script averages the atoms' charges, and gives any maximum of the density on a bond between two like atoms of a non-metal or metalloid to those atoms.", "Electrons between the atoms, as in an electride, count as an atom's unless the density has a maximum there.", "The values leave out spin–orbit coupling."], "values": {"mean_charges_e": {"Pd": 0.1, "Pt": -0.2, "Ag": 0.29}, "mean_basin_volumes_Å3": {"Pd": 14.5, "Pt": 16.9, "Ag": 13.8}}, "structure": {"cell": {"a": 3.923, "c": 4.042}, "sites": [["Pd", "1a", 0, 0, 0], ["Pt", "2e", 0, 0.5, 0.5], ["Ag", "1c", 0.5, 0.5, 0]], "relaxed_in": "r²SCAN", "starting_structure": "a calculated one from the Alexandria database"}, "ground_state": {"method": "r²SCAN", "program": "our DFT code", "energy_above_hull_meV_per_atom": 49, "magnetic_order": "none"}, "run_times": {"this_property": ["Our DFT code, r²SCAN single point with Bader charges (4 atoms, 3,380 k-points): 32 s on 4 vCPUs (Intel Xeon)."]}}